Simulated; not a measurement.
{"formula": "SrSnSb", "space_group": "Cmcm", "property": "Mössbauer parameters", "of": {"nucleus": "119Sn"}, "method": {"name": "r²SCAN+rVV10", "program": "dft", "known_error": "In our tests its isomer shifts missed 27 measured ones by 0.12 mm/s on average, and its splittings were typically a quarter off, and too large for tin(II)."}, "notes": ["The parameters are for atoms at rest. Velocities are for the γ ray of 23.87 keV. The splitting has the sign of eQVzz, for the excited level's tabulated quadrupole moment Q of −132 mb (Stone, IAEA, INDC(NDS)-0833, 2021).", "The isomer shift is against CaSnO₃ or SnO₂, from the density at the nucleus by a straight line that is fitted to the measured shifts of 27 sites. How well it ranks similar crystals hasn't been tested.", "Spin–orbit coupling is left out, which can move the gradients at and beside Sn and Sb. In our tests it moved some heavy elements' by next to nothing, and Bi's in Bi₂Se₃ by over half."], "caution": "The crystal's structure or ground state is in some doubt; see the notes after the results.", "values": {"sites": {"Sn": {"isomer_shift_mm_per_s": 2.48, "quadrupole_splitting_mm_per_s": -1.05, "Vzz_1e21_V_per_m2": 12.4, "asymmetry": 0.41, "Vzz_axis": "along a"}}}, "structure": {"cell": {"a": 4.185, "b": 17.668, "c": 5.517}, "sites": [["Sr", "4c", 0, 0.1655, 0.25], ["Sn", "4c", 0, 0.9693, 0.25], ["Sb", "4c", 0, 0.353, 0.25]], "relaxed_in": "r²SCAN+rVV10", "starting_structure": "a calculated one from the Alexandria database"}, "ground_state": {"method": "r²SCAN+rVV10", "program": "dft", "energy_above_hull_meV_per_atom": 118, "magnetic_order": "none"}, "notes_on_the_results": {"notes": ["By Löwdin's projections, Sn's valence shell holds 1.50 s and 2.48 p electrons, of which the p orbital along the axis of Vzz holds 0.72 electrons, and the two across it 0.88 each on average. These counts move charge from anions to cations, so they compare only between sites with like neighbours, and to about 0.03 electron. In our tests an imbalance of under 0.2 electron followed the gradient poorly. In a few test crystals an s electron was worth about +3.6 mm/s of shift, and a p electron −0.4.", "The remaining notes are on the crystal's structure and ground state.", "Another structure of this formula, one built by analogy with a form of SrSnP, in space group P4/nmm, lies 50 meV per atom below the crystal."]}, "run_times": {"this_property": ["r²SCAN+rVV10 single point with electric field gradients, 2 runs (6 atoms): 13 s (900 k-points) and 31 s (1,980 k-points) on 16 vCPUs (Intel Xeon).", "r²SCAN+rVV10 single point (6 atoms, 450 k-points): 51 s on 4 vCPUs (Intel Xeon).", "Together these used 15 vCPU-minutes."]}}